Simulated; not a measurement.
{"formula": "Ba2AsSe3Br", "space_group": "Pnma", "property": "point defect", "of": {"defect": "As on Se's site", "site": ["Se", "4c", 0.395, 0.25, 0.2089]}, "method": {"name": "r²SCAN+rVV10 supercell at one k-point, searched from several starting structures in PBEsol, corrected for its size, and set against HSE06's band edges", "program": "VASP 6.6.1, with our DFT code for the band edges and the permittivity, and pydefect 0.10.1 for the correction"}, "notes": ["Charges from +3 to −1 were calculated, in a supercell of 56 atoms whose images lie 12.3 Å apart. There, at one mean-value k-point, away from Γ, VASP relaxed 16 defect structures with PBEsol, and then, with r²SCAN+rVV10, the best at each charge that the defect held. A relaxation stops, often at its first step in the second functional, once it is predicted to gain under 4 meV more in the first or 8 meV in the second, and that gain is counted. One that runs out of steps may have up to 50 meV left. The size correction (after Kumagai and Oba) uses a static permittivity of 9 to 25 by axis. Of two sites it is on the one that is lowest at a charge of −1, by 0.15 eV in PBEsol. Its other charges were started only there, and on another site its levels may differ.", "Each charge's spin was chosen at a k-point that splits degenerate levels, and in PBEsol unless another came close there, so a higher one may be the true one. Only the nearest neighbours are listed, so longer bonds may be left out.", "The remaining notes are on the crystal's structure and ground state.", "The gap in r²SCAN+rVV10 is typically 20 to 30% too narrow, by our tests."], "caution": "Some of these results are doubtful; see the notes after them.", "values": {"stable_charges": null, "transition_levels": null, "formation_energy_with_fermi_level_at_valence_band_top_eV": null, "formation_energy_with_fermi_level_in_mid_gap_eV": null}, "structure": {"cell": {"a": 12.281, "b": 7.091, "c": 9.993}, "sites": [["Ba", "4c", 0.1291, 0.25, 0.1421], ["Ba", "4c", 0.1592, 0.25, 0.6901], ["As", "4c", 0.4117, 0.25, 0.9715], ["Se", "4c", 0.395, 0.25, 0.2089], ["Se", "8d", 0.209, 0.0017, 0.4175], ["Br", "4c", 0.4479, 0.25, 0.6081]], "relaxed_in": "r²SCAN+rVV10", "starting_structure": "a calculated one from the Open Quantum Materials Database"}, "ground_state": {"method": "r²SCAN+rVV10", "program": "our DFT code", "energy_above_hull_meV_per_atom": 0, "magnetic_order": "none"}, "notes_on_the_results": {"notes": ["The band edges are HSE06's, by our DFT code, 2.6 eV apart. Aligned by the mean electrostatic potential, HSE06's valence-band top lies 0.31 eV below r²SCAN+rVV10's, and its conduction-band bottom 0.24 eV above r²SCAN+rVV10's, whose gap is 2.04 eV with the supercell's settings. Unless it is said below, a deep level stays put while those edges move, so its depth changes by that edge's shift.", "The defect's levels aren't settled, since at a charge of +3 the whole cell rearranged. Started from the same rearrangement, the perfect supercell gains nothing that matters in PBEsol, so the rearrangement is the defect's own, and reaches too far for this cell.", "The study goes on without counting those runs of the defect, so none of the numbers below is settled. That leaves no calculated state at a charge of +3, though one there may be stable. It may lie far lower, so any formation energy below may be far too high, and any charge beyond those that were calculated is a guess. As the Fermi level rises through the gap, the defect's charge goes from +1 to 0, then −1. (+1/0) lies 0.33 eV above the valence-band top and 2.26 eV below the conduction-band bottom. (0/−1) lies 1.03 eV above the valence-band top and 1.56 eV below the conduction-band bottom. A missing state could only deepen the acceptor level.", "At a charge of −1, it has 1 As at 2.36 Å and 2 Ba at 3.18 to 3.30 Å, where Se had 1 As at 2.38 Å and 2 Ba at 3.24 to 3.33 Å. At a charge of 0, with one unpaired electron and 54% of the atoms' spin on one As, it has 1 As at 2.34 Å and 2 Ba at 3.23 to 3.43 Å, where Se had 1 As at 2.38 Å and 2 Ba at 3.24 to 3.33 Å. At a charge of +1, with two unpaired electrons and 56% of the atoms' spin on two As, it has 1 As at 2.50 Å, 1 Se at 2.50 Å and 2 Ba at 3.33 to 3.43 Å, where Se had 1 As at 2.38 Å and 2 Ba at 3.24 to 3.33 Å, and lies 0.5 Å off the site, and one Se atom has moved 0.7 Å towards the defect's site.", "Formation energy, not settled: 1.39 eV with the Fermi level in mid-gap (1.32 eV at the valence-band top and 0.09 eV at the conduction-band bottom), under the conditions of growth that favour the defect most, with chemical potentials, counted from the elements at 0 K, of 0.00 eV for As and −0.52 eV for Se, in equilibrium with elemental As, solid BaBr₂ from the Materials Project and solid BaSe from the Materials Project. Under the conditions that favour it least, it costs 0.96 eV more.", "At a charge of 0 the defect can capture an electron from the conduction-band bottom, which frees 1.56 eV. Its luminescence isn't settled, since its levels aren't, so these numbers are only for information. The atoms then move, by 3.3 amu^½ Å in mass-weighted distance, and give 0.33 eV to phonons, so the emission peaks at 1.23 eV. Of that relaxation, 0.16 eV is the correction for the cell's size, mostly for the ions' polarisation beyond it. The motion and its forces are only those within the cell. By the forces that set off that motion, the phonons' mean energy is 18 meV, and so the Huang–Rhys factor is 19. That makes the band 0.18 eV wide at half its height in the cold, and 0.31 eV at 300 K. The two states' parabolas cross 1.2 eV up, which is the classical barrier to capture without light. Any error in HSE06's gap passes into these energies.", "At a charge of +3 at least one starting structure didn't settle, or rearranged the whole cell, and is left out. The spin isn't settled, since with no unpaired electrons the charge of +1 lies only about 0.01 eV higher than with two.", "These further numbers aren't settled. A state at a charge of +3 isn't counted, since the whole cell rearranged. If it is counted, then by r²SCAN+rVV10's own states, at +3, +2, +1, 0 and −1, (+3/0) lies 0.57 eV above the valence-band top."], "on_the_method": {"known_error": "This sort of defect wasn't checked systematically, but donors' levels deeper than 0.1 eV were 0.4 eV from measured ones on average, and anion vacancies' 0.6 eV; formation energies were 0.5 eV off for Schottky and Frenkel pairs, nearly all in halides, and a like calculation of neutral oxygen vacancies was 0.8 eV off."}}, "run_times": {"this_property": ["Our DFT code, r²SCAN single point (28 atoms, 12 k-points): 19 s on 4 vCPUs (Intel Xeon).", "Our DFT code, r²SCAN single point (28 atoms, 54 k-points): 11 s on 16 vCPUs (AMD EPYC).", "Our DFT code, r²SCAN single point with band energies, 3 runs (28 atoms): from 14 s (24 k-points, bands at 4 k-points) to 52 s (12 k-points, bands at 49 k-points) on 16 vCPUs (Intel Xeon), summing to 99 s.", "Our DFT code, HSE06 single point with band energies (28 atoms, 12 k-points, bands at 3 k-points): 6.1 min on 32 vCPUs (Intel Xeon).", "Our DFT code, r²SCAN DFPT Γ-point phonons, permittivity and Born charges with their ground state (28 atoms, 24 k-points, 72-point k-mesh for the density and further k-points of its own for the field's response): 9.6 min on 16 vCPUs (Intel Xeon).", "Our DFT code, r²SCAN DFPT Γ-point phonons with their ground state (28 atoms, 72 k-points): 7.7 min on 16 vCPUs (Intel Xeon).", "pydefect, finite-size charge corrections, 20 runs: 2 to 5 s each on 4 vCPUs, summing to 54 s.", "Its runs, timed or not, include those on the perfect crystal, and any on an element, but not those behind its hull of competing phases."]}}